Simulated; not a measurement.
{"formula": "Y6Sb3AsSe2", "space_group": "C2/m", "property": "optical response and colour of a metal", "method": {"name": "r²SCAN+rVV10", "program": "dft", "known_error": "In our tests on 21 metals, its reflectance near 633 nm missed the measured one by 4 percentage points in the median, but by 19 to 28 in copper, TiN and AuAl₂, and in an earlier test by 38 in VN."}, "notes": ["The spectrum is that of independent particles, without local fields or spin–orbit coupling. The free electrons' damping isn't calculated, but taken as 0.1 eV. The transitions between bands are smeared by 0.1 eV, and their lifetimes, which would smooth peaks and dips, are left out.", "A reflectance is a flat surface's at normal incidence, and the colour is that of its mirror reflection in daylight. They and ε are means over polarisations. The film is free-standing and has that mean ε, and the sunlight is AM1.5G. The sphere is far smaller than the wavelength, and a value for a range is a mean over photon energy.", "The lowest plasmon is taken as the first energy at which ε₁ rises through zero with an ε₂ under 2, or under 5 if that zero is sharp. The strongest peak of energy loss can lie far higher."], "caution": "Some of these results are doubtful; see the notes after them.", "values": {"unscreened_plasma_energy_of_free_electrons_eV": 3.99, "polarisation_of_plasmon_and_onset": "none, as they are those of the mean ε", "lowest_plasmon_eV": 1.13, "interband_onset_eV": null, "width_of_clear_window_above_plasmon_eV": 0.01, "reflectance_percent": {"450 nm": 34, "550 nm": 33, "633 nm": 31, "650 nm": 30}, "permittivity_at_633_nm": {"ε1": 8.3, "ε2": 6.5}, "interband_ε2": {"0.5 eV": 0.78, "0.75 eV": 0.78, "1 eV": 0.71, "1.25 eV": 2.2, "1.5 eV": 4.1, "2 eV": 6.6, "3 eV": 9.9, "5 eV": 8.7}, "colour_CIELAB": {"L*": 64, "a*": 0, "b*": -3, "C*": 3}, "sunlight_absorbed_by_an_opaque_piece_percent": 62, "daylight_through_a_10_nm_film_percent": 46, "width_of_hyperbolic_range_eV": 0.0, "absorption_of_a_small_sphere_in_water_um2_per_um3": {"400 to 700 nm": 11, "700 to 1350 nm": 13}, "mean_interband_ε2_from_800_to_2500_nm": 1.6}, "structure": {"cell": {"a": 7.318, "b": 12.677, "c": 7.319, "beta": 109.46}, "sites": [["Y", "4i", 0.2535, 0, 0.7399], ["Y", "8j", 0.2426, 0.3366, 0.7379], ["Sb", "2a", 0, 0, 0], ["Sb", "4g", 0, 0.3309, 0], ["As", "2d", 0, 0.5, 0.5], ["Se", "4h", 0, 0.166, 0.5]], "relaxed_in": "r²SCAN+rVV10", "starting_structure": "a calculated one from the Alexandria database"}, "ground_state": {"method": "r²SCAN+rVV10", "program": "dft", "energy_above_hull_meV_per_atom": 17, "magnetic_order": "none"}, "notes_on_the_results": {"notes": ["With the transitions between bands, the lowest plasmon lies at 1.13 eV, where the mean ε₁ rises through zero and ε₂, with the free electrons' part, is 2.0. With such a loss a zero counts only if its width is under a fifth of its energy, and this one's width is 0.13 eV, which depends on the assumed damping.", "Up to 8 eV, the mean ε₂ of the transitions between bands has local peaks of 10 at 3.0 eV and 9.3 at 5.2 eV. It is already over 1 at 0.3 eV, the lowest energy that is looked at, so no onset is given. But it falls under 1 higher up. Counting only energies below 5 eV, it stays there longest from 0.45 eV, and that stretch ends at 1.14 eV. It stays under 1 from the plasmon up to 1.14 eV, which is a clear window of 0.01 eV, less than the transitions are smeared by.", "Between 0.5 and 5 eV, a small sphere of it in water absorbs with its most prominent peak at 1.03 eV, where its cross-section for each volume is 51 μm² per μm³ and ε is −3.3 + 1.8i. The sphere's plasmon needs ε₁ near −3.5 and a small ε₂.", "From 5.82 eV to 6.23 eV, ε₁ is negative for one polarisation and positive for another, and that is the widest of several such stretches. But to count as hyperbolic it has to be larger in size than ε₂ in both, and no such range is 0.05 eV wide. Within that stretch it comes nearest at 6.15 eV, where ε is −0.18 + 7.5i nearly perpendicular to the bc plane and 0.18 + 7.1i at 4° from c."]}, "run_times": {"this_property": ["r²SCAN+rVV10 single point with independent-particle optics (12 atoms, 192 k-points, 199 bands, k·p interpolation between the k-points): 84 s on 16 vCPUs (AMD EPYC)."]}}